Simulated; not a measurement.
{"formula": "Sc5RhAu4", "space_group": "P4/mmm", "property": "electric field gradients and quadrupole couplings", "method": {"name": "r²SCAN", "program": "dft", "known_error": "These runs use's own PAW data, which differ from the ground state's."}, "notes": ["The gradients are for atoms at rest. Vzz is the tensor's principal value of largest size. A coupling is the size of eQVzz/h, for the isotope's tabulated quadrupole moment Q (Stone, IAEA, INDC(NDS)-0833, 2021). A site's number counts its element's sites in the structure's order.", "Spin–orbit coupling is left out, which can move the gradients at and beside Au. In our tests it moved some heavy elements' by next to nothing, and Bi's in Bi₂Se₃ by over half."], "caution": "Some of these results are doubtful; see the notes after them.", "values": {"sites": {"Sc1": {"Vzz_1e21_V_per_m2": 0.24, "asymmetry": 0.0, "isotope": "45Sc", "quadrupole_coupling_size_MHz": 1.29, "highest_NQR_line_MHz": 0.277}, "Sc2": {"Vzz_1e21_V_per_m2": -0.34, "asymmetry": 0.0, "isotope": "45Sc", "quadrupole_coupling_size_MHz": 1.79, "highest_NQR_line_MHz": 0.383}, "Sc3": {"Vzz_1e21_V_per_m2": 0.07, "asymmetry": 0.0, "isotope": "45Sc", "quadrupole_coupling_size_MHz": 0.391, "highest_NQR_line_MHz": 0.084}, "Rh": {"Vzz_1e21_V_per_m2": -0.92, "asymmetry": 0.0}, "Au1": {"Vzz_1e21_V_per_m2": -1.62, "asymmetry": 0.0, "Vzz_axis": "along c", "isotope": "197Au", "quadrupole_coupling_size_MHz": 21.4, "highest_NQR_line_MHz": 10.7}, "Au2": {"Vzz_1e21_V_per_m2": -2.68, "asymmetry": 0.0, "Vzz_axis": "along c", "isotope": "197Au", "quadrupole_coupling_size_MHz": 35.4, "highest_NQR_line_MHz": 17.7}}}, "structure": {"cell": {"a": 3.326, "c": 17.004}, "sites": [["Sc", "1a", 0, 0, 0], ["Sc", "2g", 0, 0, 0.2041], ["Sc", "2g", 0, 0, 0.4081], ["Rh", "1d", 0.5, 0.5, 0.5], ["Au", "2h", 0.5, 0.5, 0.1008], ["Au", "2h", 0.5, 0.5, 0.3063]], "relaxed_in": "r²SCAN", "starting_structure": "a calculated one from the Alexandria database"}, "ground_state": {"method": "r²SCAN", "program": "dft", "energy_above_hull_meV_per_atom": 17, "magnetic_order": "none"}, "notes_on_the_results": {"notes": ["By Löwdin's projections in the DFT code, Au1's d orbitals hold 9.60 electrons, and dxy + dx²−y² − (dxz + dyz)/2 − dz² is +0.01, with z along the axis of Vzz; Au2's d orbitals hold 9.60 electrons, and dxy + dx²−y² − (dxz + dyz)/2 − dz² is +0.01, with z along the axis of Vzz. These counts move charge from anions to cations, so they compare only between sites with like neighbours, and to about 0.03 electron. A positive imbalance makes Vzz more positive, but uneven p orbitals, which aren't counted, often outweigh it.", "The gradient at Au1 and Au2 is less sure than the known error says. Those of linear gold(I) were 11 to 38% too small, and those of square-planar gold(III) up to 1.9 mm/s off, most of all where the measured one is near zero.", "At Sc1, Sc2, Sc3 and Rh, a coarser mesh of k-points may change the gradient by up to a quarter, or by 0.04 × 10²¹ V/m² where it is small."]}, "run_times": {"this_property": ["r²SCAN single point with electric field gradients (10 atoms, 2,166 k-points): 2.8 min on 4 vCPUs (Intel Xeon).", "r²SCAN single point with electric field gradients on a coarser k-mesh as a check (10 atoms, 1,024 k-points): 3.1 min on 4 vCPUs (Intel Xeon).", "r²SCAN single point (10 atoms, 484 k-points): 29 s on 4 vCPUs (AMD EPYC).", "Together these used 26 vCPU-minutes."]}}